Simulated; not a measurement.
{"formula": "BaSe", "space_group": "Fm-3m", "property": "an insulator's gap by self-consistent GW, the same whatever the starting functional", "method": {"name": "QSGW, starting from the crystal as relaxed in r²SCAN+rVV10", "program": "VASP 6.6.1; our DFT code", "as_run": ["QSGW, by VASP on top of our DFT code's G₀W₀, on the structure that r²SCAN+rVV10 relaxed in our DFT code, without spin–orbit coupling or phonons. Starting from HSE06, the levels and orbitals are iterated in both G and the screening."], "by_quantity": ["band gap, least direct gap: QSGW"], "in_general": "Quasiparticle self-consistent GW iterates the levels and orbitals until they reproduce themselves, so it doesn't depend on the starting functional. Its screening lacks the attraction between electrons and holes and is too weak, so its gaps were 0.55 eV wider than measured ones on average over 154 crystals (Großmann and colleagues, 2025). Spin–orbit coupling and phonons, which both narrow gaps, are left out. Our DFT code calculates the first step and VASP the further cycles. Our own scripts extrapolate the first step in plane waves and k-points, add the cycles' change, corrected for their coarse mesh, and interpolate onto denser bands."}, "notes": ["QSGW, by VASP on top of our DFT code's G₀W₀, on the structure that r²SCAN+rVV10 relaxed in our DFT code, without spin–orbit coupling or phonons. Starting from HSE06, the levels and orbitals are iterated in both G and the screening."], "values": {"band_gap_by_QSGW_in_eV": 4.23, "least_direct_gap_by_QSGW_in_eV": 4.46}, "structure": {"cell": {"a": 6.608}, "sites": [["Ba", "4a", 0, 0, 0], ["Se", "4b", 0.5, 0.5, 0.5]], "relaxed_in": "r²SCAN+rVV10", "starting_structure": "a measured one from the Crystallography Open Database"}, "notes_on_the_results": {"notes": ["Band gap by QSGW: 4.23 eV, indirect, from Γ to X. The least direct gap is 4.46 eV, at X.", "Between the two edge states HSE06 gives a gap of 2.81 eV, one step of GW from it gives 3.80 and QSGW gives 4.23."], "on_the_method": {"caveats": ["The numerical error is about ±0.09 eV, its largest part from the first step's extrapolations."], "uncertainty_of_the_calculation": {"band gap": "0.09 eV"}}}, "run_times": {"this_calculation": ["Our DFT code, G₀W₀@HSE06 quasiparticle energies with their ground state, 2 runs (2 atoms, 177 bands, 100 eV screening cutoff): 20 s (3×3×3 k-mesh) and 38 s (4×4×4 k-mesh) on 4 vCPUs (Intel Xeon).", "Our DFT code, G₀W₀@r²SCAN quasiparticle energies with their ground state, 4 runs (2 atoms, 2×2×2 k-mesh): from 2 s (177 bands, 100 eV screening cutoff) to 2.8 min (1,324 bands, 400 eV screening cutoff) on 4 vCPUs (Intel Xeon), summing to 3.5 min.", "Our DFT code, r²SCAN+rVV10 single point with band energies (2 atoms, 5×5×5 k-mesh, bands at 7 k-points): 2 s on 4 vCPUs (Intel Xeon)."]}}